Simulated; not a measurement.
{"formula": "TiF3", "space_group": "C2/c", "property": "Raman spectrum", "method": {"name": "harmonic modes at Γ, from force constants by displacements in r²SCAN+U", "program": "The DFT code, with our own scripts for the modes and their symmetries", "known_error": "In our tests on 11 magnets with a gap, ten of them with a U, half of 62 measured Raman lines were met within 1.2%, and nine in ten within 3.8%."}, "notes": ["Only a few kinds of bond are examined in naming a mode's motion, so it may also stretch others.", "The magnetic order has less symmetry than the atoms, and the modes are averaged over its domains, so any splitting that it causes is left out.", "Scattering by magnons is left out.", "Wavevectors q are in the reciprocal axes of the conventional cell.", "The remaining notes are on the crystal's structure and ground state.", "In our tests on five chlorides and bromides, the gap in r²SCAN with a U was up to 1.5 eV too narrow. We have tested no fluoride, whose gap may be several eV too narrow.", "r²SCAN+U can choose the wrong magnetic order, or give one to a crystal that really has none.", "A U can give moments to a compound with one d electron that really has none, as it does the metal SrVO₃, and VO₂, whose ions really pair.", "With a U, an order of the d orbitals can distort a crystal far more than it really does."], "caution": "Some of these results are doubtful; see the notes after them.", "structure": {"cell": {"a": 8.957, "b": 5.312, "c": 5.487, "beta": 122.1}, "sites": [["Ti", "4c", 0.25, 0.25, 0], ["F", "4e", 0, 0.6457, 0.25], ["F", "8f", 0.2007, 0.051, 0.2444]], "relaxed_in": "r²SCAN+U (U = 1.4 eV on Ti)", "starting_structure": "a measured one from the Crystallography Open Database"}, "values": {"lines_allowed_by_symmetry": 9, "strongest_line_cm-1": null, "strongest_line_percent_of_area": null, "strongest_line_efficiency_1e-9_per_cm_per_sr": null, "total_efficiency_1e-9_per_cm_per_sr": null, "lines": [{"frequency_cm-1": 75, "symmetry": "Bg", "kinetic_energy_and_motion": "F 100%"}, {"frequency_cm-1": 92, "symmetry": "Ag", "kinetic_energy_and_motion": "F 100%"}, {"frequency_cm-1": 173, "symmetry": "Bg", "kinetic_energy_and_motion": "F 100%"}, {"frequency_cm-1": 179, "symmetry": "Ag", "kinetic_energy_and_motion": "F 100%"}, {"frequency_cm-1": 249, "symmetry": "Bg", "kinetic_energy_and_motion": "F 100%"}, {"frequency_cm-1": 263, "symmetry": "Ag", "kinetic_energy_and_motion": "F 100%"}, {"frequency_cm-1": 314, "symmetry": "Bg", "kinetic_energy_and_motion": "F 100%; stretches Ti–F"}, {"frequency_cm-1": 408, "symmetry": "Ag", "kinetic_energy_and_motion": "F 100%; stretches Ti–F"}, {"frequency_cm-1": 615, "symmetry": "Bg", "kinetic_energy_and_motion": "F 100%; stretches Ti–F"}], "optical_modes_by_where_symmetry_allows_them": {"Raman": "4Ag + 5Bg", "infrared": "6Au + 6Bu"}}, "ground_state": {"method": "r²SCAN+U", "program": "dft", "energy_above_hull_meV_per_atom": 0, "magnetic_order": "ferromagnetic"}, "notes_on_the_results": {"notes": ["The lines' areas aren't calculated. The DFT code gives a magnet's only in a GGA, and in PBEsol without a U this one has no gap, or almost none.", "Its harmonic spectrum, by frozen waves, has a mode of 86i cm⁻¹ at q = (0, 1/2, 0), so the crystal may distort at 0 K, and all of this is for the undistorted structure.", "The remaining notes are on the crystal's structure and ground state.", "The crystal's relaxation began in space group R-3c with 8 atoms in the primitive cell, and didn't keep that symmetry."]}, "run_times": {"this_property": ["r²SCAN+U finite-difference Γ-point phonons with their ground state (8 atoms, 6×6×6 k-mesh, spin-polarised): 11 min on 16 vCPUs (AMD EPYC).", "PBEsol single point (8 atoms, 100 k-points, spin-polarised): 11 s on 4 vCPUs (AMD EPYC).", "Together these used 2.9 vCPU-hours."]}}